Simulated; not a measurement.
{"formula": "Rb2PtF6", "space_group": "P-3m1", "property": "electric field gradients and quadrupole couplings", "method": {"name": "r²SCAN", "program": "dft", "known_error": "In our tests on 74 crystals, 83 quadrupole couplings of various elements lay typically 10% from the measured ones, and within 25% four times in five, though small ones can be far off."}, "notes": ["The gradients are for atoms at rest. Vzz is the tensor's principal value of largest size. A coupling is the size of eQVzz/h, for the isotope's tabulated quadrupole moment Q (Stone, IAEA, INDC(NDS)-0833, 2021).", "Spin–orbit coupling is left out, which can move the gradients at and beside Pt. In our tests it moved some heavy elements' by next to nothing, and Bi's in Bi₂Se₃ by over half.", "The remaining notes are on the crystal's structure and ground state.", "In our tests on compounds of Rh, Ir, Pd, Pt or Au with oxygen or a halogen, the gap in r²SCAN was typically 30 to 50% narrower than HSE06's, which may itself be too wide.", "With spin–orbit coupling a gap in r²SCAN is usually too narrow, so it needn't be nearer the real one than the gap without."], "structure": {"cell": {"a": 5.95, "c": 4.769}, "sites": [["Rb", "2d", "1/3", "2/3", 0.2891], ["Pt", "1a", 0, 0, 0], ["F", "6i", 0.1589, 0.8411, 0.7785]], "relaxed_in": "r²SCAN", "starting_structure": "a calculated one from the Materials Project"}, "values": {"sites": {"Rb": {"Vzz_1e21_V_per_m2": 0.26, "asymmetry": 0.0, "Vzz_axis": "along c", "isotope": "87Rb", "quadrupole_coupling_size_MHz": 0.838, "highest_NQR_line_MHz": 0.419}, "Pt": {"Vzz_1e21_V_per_m2": null}, "F": {"Vzz_1e21_V_per_m2": 21.4, "asymmetry": 0.05}}}, "ground_state": {"method": "r²SCAN", "program": "dft", "energy_above_hull_meV_per_atom": 0, "magnetic_order": "none"}, "notes_on_the_results": {"notes": ["In 10²¹ V/m², Vzz comes out as −2.81 (asymmetry 0.00) at Pt. That isn't given as a value, since it's what is left of large parts that cancel, on which our codes have disagreed."]}, "run_times": {"this_property": ["r²SCAN single point with electric field gradients (9 atoms, 384 k-points): 7 s on 4 vCPUs (AMD EPYC)."]}}